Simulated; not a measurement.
{"film": "Mo", "face": "Mo(111)", "precursor": "Mo(PhEt)2", "co_reactants": ["O2", "H2"], "abbreviations": {"PhEt": "ethylbenzene, C8H10"}, "about": "A calculated cycle of thermal atomic layer deposition (ALD), in growth on one face of the film itself, so it says nothing of nucleation on another material. Its values are calculated, and use a measurement only where they say so. The precursor and the process may never have been tried, and volatility wasn't calculated. * marks an adsorbed species, (g) a gas and (s) a solid. Formulas show which atoms are joined, and no multiple bonds.", "caveat": "In rev-vdW-DF2's tests of this slab with Cl, CO and an adatom, a finer k-mesh than the energies' moved an energy of adsorption by up to 0.03 eV (1.5%), a wider cell (where the site was the same) by 0.010 eV (0.6%), and more held layers by 0.06 eV (3.7%), where the percentages are of those energies' mean size.", "series": ["Thermal ALD on Mo(111) with O2 and then H2, in which the metal's precursor changes", "Thermal ALD on Mo(111) from Mo(PhEt)2, in which the co-reactant changes", "Thermal ALD from Mo(PhEt)2 and O2 and then H2, in which the film or its face changes"], "conditions": "Mo(PhEt)2 at 10 Pa for 2 s, then O2 at 100 Pa for 10 s, then H2 at 100 Pa for 10 s, each followed by 5 s in vacuum.", "method": {"slab": "The slab was cut from the crystal at rev-vdW-DF2's lattice (a = 3.149 Å), and is 9.7 Å thick, with its lowest 50% of atoms held. In rev-vdW-DF2 its surface energy is 8% above that of the lowest face that was tried, (110).", "dft": "Plane-wave PAW DFT in our DFT code. Each adsorbed fragment and each step was calculated alone on a slab about 11 to 14 Å wide. Learned potentials proposed poses and paths, and rev-vdW-DF2 gave the structures and the adsorbates' harmonic vibrations. r²SCAN+rVV10, optB88-vdW and RPBE are single points on those. optB88-vdW is close kin to rev-vdW-DF2, so their agreement shows little. RPBE has no dispersion, and can leave a molecule unbound on those structures, which acts as a false barrier to its landing, so its kinetics means little for bulky precursors.", "network": "The steps were listed by rule: the loss of each ligand, the scissions of small fragments, chosen transfers of H and of ligands, and the ways to volatile products. A step outside that list may be faster. A metal complex or silane that any of our cycles doses is taken only in the pose in which it lands, even where a step makes it on the face. Some have a form that is lower by 0.2 to about 2 eV, so such a step can be far too slow. A larger ligand breaks down only by the one or two routes that a rough search with the learned potential PET-MAD found easiest, and takes H in one order. That choice matters: for one Ru precursor, adding other cycles' carbon fragments cut the growth 7 to 600 times, and the precursor's own deposition thousands of times.", "rates": "Harmonic transition-state theory, on the adsorbates' own modes less a saddle's lowest, with those under 50 cm⁻¹ raised to that, and ideal gases with their full entropy. There's no tunnelling, and equivalent paths count once. Diffusion and a molecule's landing in its adsorbed state are assumed to have no barrier. An atom joins or leaves a solid, with no barrier, as a bare adatom. On a flat face a lone one usually lies well above the solid, so the last ligand may leave more easily at a real step or island. A metal atom can also do so with one of the face's O, as at a kink, and in a further run with one halogen. Either can give etching, which may or may not be real. Where DFT's layers of a compound film's own elements, or of Al or Zn, gather into islands, atoms also pass straight between those and the solids, which can speed etching as well as growth, though a step's values are a lone adatom's. Other atoms first have to leave theirs.", "simulation": "Our own mean-field rate equations, with 15 sites a nm² and nothing fitted to measurements, ran from the clean face for up to 100 cycles. Residues can go on building up for thousands, so even a growth that isn't marked as still changing may later fall, or stop. By-products never return, one with a metal, Si or B but no C or H leaves no faster than its vapour pressure in that functional allows (where it isn't also a reactant, and the calculated solids and 100 Pa of O2 can make it up; RPBE's is often many powers of ten above the others', and can give false etching), and the face keeps its structure. In a cycle, residues stay on top and block the face, and a solid that their chemical potentials favour is only noted. The precursor was also run by itself, on the steps that all its cycles on this face share, and once more with its metal's carbides, nitrides, oxides and phosphides free to grow and one atomic layer of the film within reach. Any carbon of its own can also become graphite, with no barrier, in a third such run, and in no other. In those three its own O, and its N except on a nitride, are crowded as its other fragments are. No other solid has a surface of its own, so the model can miss the growth of an oxide that ends a real window. The cycles ended sooner only where they repeated exactly, or were very slow to integrate. Any others are marked as still changing if their deposit varied by over 5% plus 0.005 atoms a nm² in the last 30, unless they swing. A swing's mean can depend on the time steps. Bare foreign adatoms that are under 1e-20 a site name no solid, unless the face also holds islands of them, or bare carbon chains.", "crowding": "A fragment's binding weakens as in DFT's layers of it, or of one with the same two or more atoms other than H, and steeply beyond the densest, which a small cell can make too sharp for a large ligand. Any other, and NH3, is raised by the layer's spreading pressure times its van der Waals footprint, and if it's volatile by at most its binding. Any attraction in DFT's layers is left out, unless single atoms gather into islands. A gas with a calculated vapour pressure counts as volatile above 1e-4 Pa, a sharp switch that can itself start or stop the growth. Only this cycle's own layers lend their curves, so another cycle on this face may crowd the same fragment differently. A molecule that may lie on top of the layer takes almost no room, so one that evaporates slowly can pile up past a layer. A metal complex's saddle is raised as its reactants are, and any other by the mean of its two sides. There are no hydrogen bonds between unlike species, so NH3 and H2O are hindered too much. In 5678 of our rev-vdW-DF2 calculations of a fragment or a saddle in a layer of another, made after this rule was chosen, the mean rise was 0.52 eV, and 0.80 eV by this rule, whose mean error was 0.50 eV (77% of the rises' mean size). 40% of those layers were of O, CO, Cl or F, and 75% on pure metals. A full layer can jam, since a step's products need their whole size in it, which can give a false lack of growth. Growth can be very sensitive to those sizes: making one residue 7% smaller cut one cycle's a hundredfold, and giving fragments that differ only in H their own sizes, in place of one, moved some onsets by over 200 K, in several functionals alike. The model also assumes that H crowds only H, that bare metal atoms crowd only each other, that a co-reactant's own O, N, halogen, Si, B, Al or Zn species crowd only each other (but for O beside a halide or oxide precursor), and that all the rest crowd each other. In DFT's layers those groups do crowd each other. The assumption stands in for a real layer's defects and for reactions on top of it, so the groups' amounts can add up to more than a real face holds. One further run has a single group. Where a layer was calculated in two cells, and its lone fragment binds more strongly in the wider one than in the narrower, that gain is left out, as is any smaller repulsion. Here an adsorbed metal atom with two or more O and nothing else is crowded as those O are, since by its footprint it would take the place of a layer of O. DFT's few cells of such oxides among O crowd them less than that, so their escape may be underestimated."}, "checks_against_measurements": ["This model missed our pass mark against published processes (70% of each outcome right, and temperatures within 50 K, better than guessing their median and 75% in order). So did an earlier version, whose cases guided its changes. It ran at its own doses, on flat faces, and is fitted to no case, but wasn't built blind to any. Growth counted, self-limited or not, at any temperature that the paper tried, unless one foreign solid stayed favoured. The figures are rev-vdW-DF2's. Its new cases are too few for a pass. Of 6 processes that grew the metal, it grew it in 3, but all of those are just old cases with one more dose. In 6 that grew an oxide or a nitride, it grew no metal, but nothing else either. For 7 precursors, its temperatures of decomposition were a mean 219 K from the published ones (42% of the absolute temperature; +162 K with its sign), or 120 K (23%; +40 K) if their carbon can become graphite, against 85 K for guessing their median. Many of the published ones are only upper bounds, and one is disputed. On the old cases, which are no test of the changes, it grew the metal in 19 of the 24 that did (RPBE in 4, and rev-vdW-DF2 in 2 if every adsorbate crowds every other), and wrongly in 3 of the 11 that didn't. It was off by 78 K (16%; +58 K) in 18 lowest reported temperatures of growth, against 47 K for guessing, and by 267 K (50%; +255 K) in 8 of decomposition, or 126 K (24%; +37 K) with graphite, against 86 K. Temperatures outside 50 to 650 °C count as those ends, and without graphite 9 of the 15 precursors didn't decompose below 650 °C. Most of the processes that grew the metal burn the ligands of Ru, Rh or Ir, and none confirms the model's growth from a chloride, or of a silicide or an aluminide.", "The model also missed our pass mark on published processes for Co, Cu, Ni, Pt, W and four nitrides, with no silicide or aluminide among them. They were listed beforehand, but the model was then changed after runs on closely related cycles, and a few weren't calculated. In rev-vdW-DF2 it grew the metal in 13 of 15 that did (7 if every adsorbate crowds every other, and 4 in RPBE), though two of those were only a Cu precursor's own decomposition. The count stayed at 13 until more of nitrogen's steps were added, which made it 14, but that came after these results had been seen, so the gain is no test. It grew the metal in just 2 of 12 more that had been set aside as poorer tests. It grew a conducting nitride in 2 of 10 that did, and only from 450 °C. Of 28 that gave an oxide, another nitride or nothing, it wrongly grew the conductor in 11 (4 with that crowding), and nothing in 14. With O₂ or O₃ as the only co-reactant, all 12 processes of Co, Cu, Ni and W really gave oxides, but it gave the metal in 7. It was off by a mean 122 K (23% of the absolute temperature; +89 K with its sign) in 11 lowest reported temperatures of growth, most of all on the nitrides, against 79 K for guessing their median. In 11 temperatures of decomposition, many only bounds and none on Cu or Ni, it was off by 264 K (51%; +264 K), or 135 K (26%; +84 K) with graphite, against 66 K. Those figures count as 650 °C the 2 that didn't grow below that, and the 7 that didn't decompose (1 with graphite).", "Against the tabulated enthalpies of 26 whole reactions of 12 precursors (halides, carbonyls and RuO₄), for each molecule of precursor, the mean absolute error was 1.57 eV (47% of the mean size) in rev-vdW-DF2, 1.59 (47%) in r²SCAN+rVV10, 1.94 (57%) in optB88-vdW and 1.76 (52%) in RPBE. Every one was too far uphill in every method, so the methods' spread doesn't show this error. VASP repeated three of them in all but RPBE, and was a further 0.05 to 0.36 eV uphill (2% to 13% of the error). In rev-vdW-DF2, 93 differences between them of over 0.3 eV (5.1 on average) were 15% off, and 95% had the right sign. So rev-vdW-DF2 missed our pass mark (0.5 eV and 15%). For 3 that burn two precursors' ligands, the mean absolute error was 5.53 eV (8.9% of the mean size) in rev-vdW-DF2, 4.46 (7.1%) in r²SCAN+rVV10, 5.67 (9.1%) in optB88-vdW and 4.88 (7.8%) in RPBE. So rev-vdW-DF2 missed our pass mark (the same).", "Against 15 barriers of small molecules on Ru, Rh, Ir and NiAl, derived from measurements (three are those of functionals that match molecular beams, one of them RPBE), the mean absolute error was 0.41 eV (46% of the mean size) in rev-vdW-DF2, 0.50 (55%) in r²SCAN+rVV10, 0.35 (39%) in optB88-vdW and 0.16 (18%) in RPBE. On average rev-vdW-DF2 put the 7 from the gas 0.56 eV (77%) too low, the 5 splittings on the surface 0.29 eV (31%) too low and the 3 recombinations 0.28 eV (22%) too high. In rev-vdW-DF2, 29 differences between them of over 0.2 eV (0.87 on average) were 58% off, and 86% had the right sign. So rev-vdW-DF2 missed our pass mark (0.2 eV and 25%, with differences under 50% off and 85% right in sign). RPBE met it. Trends between faces are barely tested. No measured case had a halogen, a precursor or a large ligand, or was on Mo or a silicide.", "Against 9 binding energies of H, O and small molecules on Ru, Rh and Ir, derived from measurements, the mean absolute error was 0.33 eV (29% of the mean size) in rev-vdW-DF2, 0.49 (43%) in r²SCAN+rVV10, 0.33 (29%) in optB88-vdW and 0.29 (25%) in RPBE. In rev-vdW-DF2, all of them were too strong. RPBE's error is mostly that of NH₃ and two alkanes, which it binds too weakly or not at all. In rev-vdW-DF2, 7 differences between them of over 0.2 eV (0.61 on average) were 25% off, and 100% had the right sign. So rev-vdW-DF2 missed our pass mark (0.2 eV and 25%, with differences under 50% off and 85% right in sign). Trends between faces are barely tested. No measured case had a halogen, a precursor or a large ligand, or was on Mo or a compound."], "this_network": {"fragments": 77, "steps": {"with a saddle": 135, "with no saddle on their lowest proposed path": 2, "with an estimated top": 2, "dropped, since a fragment of theirs falls apart by itself": 1}, "layers": 11}, "how_steps_are_given": "Each functional's list is the reaction energy and the barrier (electronic, in eV), and log10 of the rate constant per second at 200, 300 and 400 °C. All are for the bare face, and count from reactants that lie apart, so crowding changes them. A rate is the constant times each reactant's coverage, and a landing's is for one site at its dose's pressure. The bonds and the prefactor are rev-vdW-DF2's, and the prefactor goes with the electronic barrier at 300 °C. The lists of fastest steps rank only scissions, chosen transfers and desorption, and not additions or most other reverse steps, which may be faster.", "cycle": {"simulation": "rev-vdW-DF2's at 375 °C", "outcome": "growth; the deposit rises steeply with a longer dose of Mo(PhEt)2, to several layers", "its last cycle's balance for each Mo atom, to two figures, without traces but with side reactions, which an endless supply of gas can make huge": "Mo(PhEt)2(g) + 1.4 O2(g) → Mo(s) + 0.22 PhEt(g) + 1.6 cyclo[C(CHCH2)CHCHCHCHCH](g) + CO2(g) + 0.069 CO(g) + 1.5 H2(g) + 0.8 H2O(g)", "route": "One closed route along that cycle's net flows, for one unit of Mo. Others run beside it, so its net reaction needn't be the balance. On balance this route takes up no O2 and H2.", "net": {"reaction": "Mo(PhEt)2(g) → Mo(s) + 2 cyclo[C(CHCH2)CHCHCHCHCH](g) + 2 H2(g)", "electronic energy, and free energy at 200, 300 and 400 °C with each gas at 1 bar, in eV": {"rev-vdW-DF2": [1.46, -1.24, -1.72, -2.19], "r²SCAN+rVV10": [1.77, -0.93, -1.41, -1.88], "optB88-vdW": [1.3, -1.4, -1.87, -2.35], "RPBE": [0.83, -1.88, -2.35, -2.82]}, "agreement": "The functionals agree on the sign at 300 °C, where they differ by up to 0.94 eV, or 51% of its mean size.", "by_other_methods": {"about": "Enthalpy at 298 K, partly from measurement. The gases and the solid's free atoms are in each method, in Gaussians, with rev-vdW-DF2's vibrations. The atoms condense by their elements' measured enthalpies of sublimation (CRC Handbook, 2000), and a compound forms from its elements in rev-vdW-DF2. It has no spin–orbit coupling, whose lowering of a heavy atom would put deposition further downhill. No rate or simulation uses it. Against the tabulated enthalpies of 12 reductions of gaseous halides and oxides by H₂, the mean absolute error was 0.46 eV (20% of the mean size) in ωB97M-V, 0.55 (23%) in ωB97M(2) and 0.35 (15%) in CCSD(T). So ωB97M-V missed our pass mark (0.5 eV and 15%). On the 26 reactions by which the slabs' methods were checked, the mean absolute error was 0.72 eV (21% of the mean size) in ωB97M-V, 0.85 (25%) in ωB97M(2) and 0.32 (9.4%) in CCSD(T). On the 3 that burn ligands, the mean absolute error was 1.68 eV (2.7% of the mean size) in ωB97M-V, 1.68 (2.7%) in ωB97M(2) and 0.32 (2.1%) in CCSD(T) (on the 1 that gave a value). No scored case had Rh or Ir.", "enthalpy_at_25_°C_eV": {"CCSD(T)": 1.08, "ωB97M-V": 0.65, "ωB97M(2)": 1.57}}}, "doses": [{"dose": "Mo(PhEt)2", "sum": "Mo(PhEt)2(g) → Mo(s) + 2 cyclo[C(CHCH2)CHCHCHCHCH](g) + 2 H2(g)", "steps": [{"step": "Mo(PhEt)2(g) → Mo(PhEt)2*", "rev-vdW-DF2": [-2.61, 0.0, 3.7, 3.6, 3.6], "r²SCAN+rVV10": [-3.02, 0.0, 3.7, 3.6, 3.6], "optB88-vdW": [-2.61, 0.0, 3.7, 3.6, 3.6], "RPBE": [0.31, 0.31, -3.7, -3.2, -2.9]}, {"step": "Mo(PhEt)2* → Mo(cyclo[C(CHCH3)CHCHCHCHCH])(PhEt)* + H*", "note": "Its top isn't a converged saddle, but is held where a learned potential's was.", "rev-vdW-DF2": [-3.34, 0.0, 13.0, 13.1, 13.1], "r²SCAN+rVV10": [-3.68, 0.0, 13.0, 13.1, 13.1], "optB88-vdW": [-3.11, 0.0, 13.0, 13.1, 13.1], "RPBE": [-2.86, 0.0, 13.0, 13.1, 13.1], "log10_prefactor": 13.1}, {"step": "Mo(cyclo[C(CHCH3)CHCHCHCHCH])(PhEt)* → Mo(PhEt)* + cyclo[C(CHCH3)CHCHCHCHCH]*", "rev-vdW-DF2": [-0.32, 0.48, 7.7, 8.6, 9.2], "r²SCAN+rVV10": [-0.33, 0.51, 7.4, 8.3, 9.0], "optB88-vdW": [-0.43, 0.43, 8.2, 9.0, 9.5], "RPBE": [-0.88, 0.43, 8.2, 9.0, 9.6], "bonds_at_the_saddle": "Mo–C 2.95 Å", "log10_prefactor": 12.8}, {"step": "Mo(PhEt)* → Mo(cyclo[C(CHCH3)CHCHCHCHCH])* + H*", "rev-vdW-DF2": [-0.24, 0.47, 9.0, 9.5, 9.9], "r²SCAN+rVV10": [-0.28, 0.45, 9.3, 9.7, 10.1], "optB88-vdW": [-0.24, 0.59, 7.8, 8.5, 9.0], "RPBE": [-0.04, 1.02, 3.2, 4.7, 5.8], "bonds_at_the_saddle": "C–H 1.48 Å", "log10_prefactor": 13.7}, {"step": "Mo(cyclo[C(CHCH3)CHCHCHCHCH])* → Mo* + cyclo[C(CHCH3)CHCHCHCHCH]*", "note": "Its lowest proposed path only rose, with no saddle, so the barrier is a lower bound for that path.", "rev-vdW-DF2": [0.23, 1.14, 1.5, 3.4, 4.8], "r²SCAN+rVV10": [0.22, 1.13, 1.6, 3.5, 4.9], "optB88-vdW": [0.25, 1.24, 0.4, 2.5, 4.0], "RPBE": [0.63, 1.66, -4.1, -1.1, 0.9], "log10_prefactor": 13.5}, {"step": "cyclo[C(CHCH3)CHCHCHCHCH]* → cyclo[C(CHCH2)CHCHCHCHCH]* + H*", "times": "2", "rev-vdW-DF2": [-0.31, 0.41, 10.6, 11.1, 11.4], "r²SCAN+rVV10": [-0.44, 0.42, 10.5, 11.0, 11.3], "optB88-vdW": [-0.23, 0.47, 10.0, 10.5, 11.0], "RPBE": [-0.13, 0.44, 10.3, 10.8, 11.2], "bonds_at_the_saddle": "C–H 1.54 Å", "log10_prefactor": 14.7}, {"step": "cyclo[C(CHCH2)CHCHCHCHCH]* → cyclo[C(CHCH2)CHCHCHCHCH](g)", "times": "2", "rev-vdW-DF2": [3.16, 3.16, -15.4, -9.3, -5.2], "r²SCAN+rVV10": [3.64, 3.64, -20.4, -13.5, -8.7], "optB88-vdW": [2.96, 2.96, -13.3, -7.6, -3.7], "RPBE": [1.12, 1.12, 6.3, 8.6, 10.1], "log10_prefactor": 18.4}, {"step": "2 H* → H2*", "times": "2", "rev-vdW-DF2": [0.9, 1.0, 2.9, 4.7, 6.0], "r²SCAN+rVV10": [1.05, 1.12, 1.6, 3.7, 5.1], "optB88-vdW": [0.91, 1.03, 2.6, 4.5, 5.8], "RPBE": [0.9, 1.0, 2.9, 4.7, 6.0], "bonds_at_the_saddle": "H–H 1.21 Å", "log10_prefactor": 13.5}, {"step": "H2* → H2(g)", "times": "2", "rev-vdW-DF2": [0.22, 0.22, 12.4, 12.7, 12.9], "r²SCAN+rVV10": [0.3, 0.3, 11.6, 12.0, 12.3], "optB88-vdW": [0.19, 0.19, 12.8, 13.0, 13.1], "RPBE": [0.03, 0.03, 13.0, 13.1, 13.1], "log10_prefactor": 14.7}, {"step": "Mo* → Mo(s)", "reaction_energy_eV": {"rev-vdW-DF2": -0.21, "r²SCAN+rVV10": -0.24, "optB88-vdW": -0.19, "RPBE": -0.17}}]}]}, "competing_reactions": {"fastest_steps_of_each_reactant_and_ligand": {"Mo(PhEt)2*": [{"step": "Mo(PhEt)2* → Mo(cyclo[C(CHCH3)CHCHCHCHCH])(PhEt)* + H*", "values": "as above"}, {"step": "Mo(PhEt)2* → Mo(PhEt)* + PhEt*", "rev-vdW-DF2": [-3.13, 0.15, 11.0, 11.3, 11.5], "r²SCAN+rVV10": [-3.42, 0.21, 10.3, 10.8, 11.1], "optB88-vdW": [-2.97, 0.1, 11.5, 11.7, 11.9], "RPBE": [-3.24, 0.05, 12.1, 12.2, 12.3], "bonds_at_the_saddle": "Mo–C 2.90 Å", "log10_prefactor": 12.6}, {"step": "Mo(PhEt)2* + O* → Mo(PhEt)* + cyclo[C(CH2CH3)CHCH(O)CHCHCH]*", "note": "Its top isn't a converged saddle, but is held where a learned potential's was.", "rev-vdW-DF2": [-1.99, 6.5, 7.6, 8.3], "r²SCAN+rVV10": [-2.28, 0.49, 7.0, 8.0, 8.6], "optB88-vdW": [-1.85, 0.56, 6.3, 7.4, 8.1], "RPBE": [-2.31, 0.44, 7.6, 8.4, 9.0], "log10_prefactor": 12.3}, {"step": "Mo(PhEt)2* → Mo(PhEt)2(g)", "rev-vdW-DF2": [2.61, 2.61, -10.8, -5.8, -2.3], "r²SCAN+rVV10": [3.02, 3.02, -15.1, -9.3, -5.3], "optB88-vdW": [2.61, 2.61, -10.7, -5.7, -2.3], "RPBE": [-0.31, 0.0, 13.0, 13.1, 13.1], "log10_prefactor": 17.2}], "H2*": [{"step": "H2* → H2(g)", "values": "as above"}, {"step": "H2* → 2 H*", "rev-vdW-DF2": [-0.9, 0.1, 12.6, 12.6, 12.7], "r²SCAN+rVV10": [-1.05, 0.07, 12.9, 12.9, 12.9], "optB88-vdW": [-0.91, 0.12, 12.4, 12.5, 12.5], "RPBE": [-0.9, 0.1, 12.6, 12.6, 12.7], "bonds_at_the_saddle": "H–H 1.21 Å", "log10_prefactor": 13.5}], "PhEt*": [{"step": "PhEt* → cyclo[C(CHCH3)CHCHCHCHCH]* + H*", "rev-vdW-DF2": [0.26, 11.3, 11.6, 11.9], "r²SCAN+rVV10": [-0.59, 0.27, 11.2, 11.5, 11.8], "optB88-vdW": [-0.57, 0.3, 10.9, 11.3, 11.5], "RPBE": [-0.5, 0.33, 10.6, 11.0, 11.3], "bonds_at_the_saddle": "C–H 1.56 Å", "log10_prefactor": 13.9}, {"step": "PhEt* + O* → cyclo[C(CHCH3)CHCHCHCHCH]* + OH*", "rev-vdW-DF2": [0.09, 0.72, 6.5, 7.6, 8.4], "r²SCAN+rVV10": [0.05, 0.75, 6.2, 7.4, 8.2], "optB88-vdW": [0.03, 0.74, 6.3, 7.4, 8.3], "RPBE": [-0.1, 0.66, 7.2, 8.2, 8.9], "bonds_at_the_saddle": "C–H 1.50 Å, H–O 1.29 Å", "log10_prefactor": 13.9}, {"step": "PhEt* → PhEt(g)", "rev-vdW-DF2": [2.04, 2.04, -4.0, -0.1, 2.6], "r²SCAN+rVV10": [2.41, 2.41, -7.9, -3.3, -0.1], "optB88-vdW": [1.88, 1.88, -2.3, 1.3, 3.8], "RPBE": [0.08, 0.08, 13.0, 13.1, 13.1], "log10_prefactor": 17.9}]}, "the_precursor_alone": {"about": "One dose and purge of the precursor on the clean face at 400 °C, in rev-vdW-DF2's simulation.", "gases_given_off_less_taken_up_per_nm2": {"H2(g)": 9.9, "Mo(PhEt)2(g)": -2.1, "cyclo[C(CHCH2)CHCHCHCHCH](g)": 1.7, "PhEt(g)": 0.41}, "left_on_each_nm2": {"C2*": 2.2, "CCCHCHCC*": 2.0, "Mo*": 0.97}, "one_of_its_routes": "Mo(PhEt)2(g) → Mo(s) + 2 cyclo[C(CHCH2)CHCHCHCHCH](g) + 2 H2(g)", "steps": [{"step": "Mo(PhEt)2(g) → Mo(PhEt)2*", "values": "as above"}, {"step": "Mo(PhEt)2* → Mo(cyclo[C(CHCH3)CHCHCHCHCH])(PhEt)* + H*", "values": "as above"}, {"step": "Mo(cyclo[C(CHCH3)CHCHCHCHCH])(PhEt)* → Mo(PhEt)* + cyclo[C(CHCH3)CHCHCHCHCH]*", "values": "as above"}, {"step": "Mo(PhEt)* → Mo(cyclo[C(CHCH3)CHCHCHCHCH])* + H*", "values": "as above"}, {"step": "Mo(cyclo[C(CHCH3)CHCHCHCHCH])* → Mo* + cyclo[C(CHCH3)CHCHCHCHCH]*", "values": "as above"}, {"step": "cyclo[C(CHCH3)CHCHCHCHCH]* → cyclo[C(CHCH2)CHCHCHCHCH]* + H*", "times": "2", "values": "as above"}, {"step": "cyclo[C(CHCH2)CHCHCHCHCH]* → cyclo[C(CHCH2)CHCHCHCHCH](g)", "times": "2", "values": "as above"}, {"step": "2 H* → H2*", "times": "2", "values": "as above"}, {"step": "H2* → H2(g)", "times": "2", "values": "as above"}, {"step": "Mo* → Mo(s)", "values": "as above"}]}, "by_thermodynamics": {"about": "Each reactant's most favourable overall reaction by itself or with the film, whatever its rate, among the calculated solids and this network's gases, by rev-vdW-DF2's free energy at 300 °C.", "Mo(PhEt)2": {"reaction": "31 Mo(s) + Mo(PhEt)2(g) → 16 Mo2C(s) + 10 H2(g)", "electronic energy, and free energy at 200, 300 and 400 °C with each gas at 1 bar, in eV": {"rev-vdW-DF2": [-8.81, -16.41, -17.45, -18.54], "r²SCAN+rVV10": [-7.02, -14.62, -15.66, -16.75], "optB88-vdW": [-8.04, -15.63, -16.67, -17.76], "RPBE": [-4.61, -12.21, -13.25, -14.34]}, "agreement": "The functionals agree on the sign at 300 °C, where they differ by up to 4.20 eV, or 27% of its mean size."}, "O2": {"reaction": "Mo(s) + O2(g) → MoO2(s)", "electronic energy, and free energy at 200, 300 and 400 °C with each gas at 1 bar, in eV": {"rev-vdW-DF2": [-6.27, -5.32, -5.13, -4.94], "r²SCAN+rVV10": [-6.48, -5.53, -5.34, -5.15], "optB88-vdW": [-6.56, -5.61, -5.42, -5.23], "RPBE": [-5.19, -4.23, -4.04, -3.86]}, "agreement": "The functionals agree on the sign at 300 °C, where they differ by up to 1.38 eV, or 28% of its mean size."}, "H2": "none"}, "decomposition_in_the_gas": {"method": "Single points in Gaussian bases in our DFT code, on PBE0-D3(BJ) structures, for the single steps that a search with the learned potential OrbMol-v2 found likeliest. Saddles have transition-state theory's rates, and bonds that break without one a ceiling, from rejoining at every collision. The rates are for 10 Pa of the vapour in 100 Pa of N2, and are forward ones alone, so less is lost where the products rejoin. Surfaces, chains and routes of several steps aren't counted, and can be far faster. Against 5 measured rates of silanes' and aluminium alkyls' eliminations at high pressure, the rates were off by a mean factor of 18.1 in ωB97M-V, 19.8 in PBE0-D3(BJ) and 86.0 in r²SCAN-D4. As free-energy barriers, in ωB97M-V, 8 differences between them of over 0.2 eV (0.68 on average) were 29% off, and 100% had the right sign. So ωB97M-V missed our pass mark (tenfold, with differences under 50% off and 85% right in sign). No transition metal's rate was checked, nor the slowing at low pressure. These rates aren't in the simulation.", "Mo(PhEt)2": {"fastest_at_400_°C": "Mo(PhEt)2 → Mo(cyclo[C(CH2)CHCHCHCHCH])(PhEt) + CH3", "log10 of a ceiling on the calculated channels' forward rate per second at 200, 300 and 400 °C": {"ωB97M-V": [-14.9, -8.8, -4.5], "PBE0-D3(BJ)": [-14.3, -8.4, -4.2], "r²SCAN-D4": [-11.4, -6.0, -2.1], "ωB97M(2)": [-17.5, -11.0, -6.4]}}, "O2": {"fastest_at_400_°C": "O2 → 2 O", "log10 of a ceiling on the calculated channels' forward rate per second at 200, 300 and 400 °C": {"ωB97M-V": [-48.3, -38.7, -32.0], "PBE0-D3(BJ)": [-49.1, -39.4, -32.5], "r²SCAN-D4": [-51.4, -41.2, -34.1], "ωB97M(2)": [-47.9, -38.4, -31.7], "CCSD(T)": [-45.8, -36.6, -30.2]}}, "H2": {"fastest_at_400_°C": "H2 → 2 H", "log10 of a ceiling on the calculated channels' forward rate per second at 200, 300 and 400 °C": {"ωB97M-V": [-39.8, -31.6, -25.8], "PBE0-D3(BJ)": [-38.0, -30.1, -24.5], "r²SCAN-D4": [-39.4, -31.3, -25.6], "ωB97M(2)": [-39.8, -31.6, -25.8], "CCSD(T)": [-40.2, -31.9, -26.1]}}}}, "simulated_growth": {"about": "Simulated every 25 °C. Growth is the metal's atoms a nm² in the last cycle, and counts from 0.15. It's unlimited, as in chemical vapour deposition, if it's over 30 or if a dose of the precursor by itself still deposits over a quarter as much after 200 to 1,900 s of it, on the shared steps, which lack any traps or routes that this cycle's add. That deposit may then still be changing, by tenfold or more. What one reactant deposits otherwise is named at about that share, and etching is a net loss of the metal. Such rates assume an endless supply of gas. Self-limited growth needn't be saturated, since the cycle may clear the residues that stop a reactant by itself. A window is where growth is self-limited, the metal's share of the deposit is within 9 at.% of the film's, the precursor doesn't go on depositing with its residues, and no foreign solid is named. One is named only if it's favoured at the end of every dose (in unlimited growth, of the precursor's), among the elements and the incomplete set of compounds, nearly all binary, that were calculated. The face also has to hold over one atom a nm² of each of its foreign elements, even if only in whole ligands, so a solid may be favoured within a window too. Of several, the one that gains most for each of its atoms is named, though another may be more stable. Where the cycles swing, and no solid passes that test in all of them, one that passes it in over half of them is named. Wherever growth passed those tests as self-limited, up to five cycles were also run with the precursor's dose 100 times as long, and likewise with that of any co-reactant with Al or Zn. The precursor's part of a deposit is its metal, and that co-reactant's is all the rest. Unless that part was then under 4.5 atoms a nm², or under 7.5 times the usual growth, whole runs followed with the dose 10 and 100 times as long, and one that swings gives its mean. A rise from one length to the next is steep if each usual dose's length adds over 0.15 atoms a nm², and over a quarter of the usual growth. Growth doesn't count as self-limited where that part passes 45 atoms a nm² (80 for the precursor on a metal, with a co-reactant of Si or B, or with one of Al or Zn where the precursor alone deposits under 0.15) with or after a steep rise, even if it then levels off. Where the hundredfold dose gave under 45, but over 13.5 and over 22.5 times the usual growth, a dose 1,000 times as long was run too, which counts only if its own rise is steep. All those runs start from the clean face, which a longer dose can poison sooner, so a rise can be missed. The amounts are given up to 400 °C, and not for the further runs. All four functionals put every checked deposition from a halide, a carbonyl or RuO4 too far uphill, by about half of its enthalpy's mean size, so a lack of growth, or etching, may be false even where they agree.", "doubt": "At 275 and 525 °C in rev-vdW-DF2; 275 and 500 °C in optB88-vdW the deposit rises in step with the precursor's dose, though the precursor alone deposits almost nothing. That run has only the shared steps, and may crowd the precursor's own O, N or Si differently, so either result may be false. As the precursor lands, a ligand already lets go of much of its hold on the metal, so its binding includes that, and its first barriers aren't those of the whole molecule. Whether a search finds such a form is partly chance, and can make similar precursors' binding differ by over 2 eV. The precursor's carbon has no sink in the model's main runs, so any that stays shuts the face, and limits the growth by assumption. A lack of deposition by the precursor alone, or a window's upper end, is therefore no sign that it's stable. In the other limit, if its carbon can also become graphite with no barrier, which may be too easy, the precursor alone first goes on depositing at 50 °C in rev-vdW-DF2. Only bare C atoms and chains become graphite, so any other fragments can jam the face, and delay that by over 100 K. MoO3 leaves as fast as its vapour pressure in the model allows at 625 to 650 °C in rev-vdW-DF2; 300 to 375 °C in RPBE. That rate is an upper bound, and the pressure can be several powers of ten off, so any etching, onset or end of growth there is unsure. Growth counts as self-limited at 425 to 550 °C in r²SCAN+rVV10; 425 to 475 °C in optB88-vdW, though it's unlimited at a lower temperature. Only thresholds tell the two apart, so it may still rise in step with the dose. Growth counts as self-limited at 400 to 475 °C in rev-vdW-DF2, but may not be saturated, since at up to 100 K less the deposit rises steeply with a longer dose. At 325 °C in RPBE the cycles don't settle, but swing, and their mean is given. Such swings need the model's uniform layer, and may not be real. Up to 400 °C the film is etched as MoO3 in only some functionals (325 to 400 °C in RPBE), so that may be their error. At 325 °C that gas's vapour pressure is about 1e-17 Pa in rev-vdW-DF2, 1e-21 Pa in r²SCAN+rVV10, 1e-19 Pa in optB88-vdW and 1e-6 Pa in RPBE. Near or below the simulated amounts of O*, DFT's layers rebuild the face or react, so their saturation is unsure, and a real face may go on reacting. Whether rev-vdW-DF2 has a window rests on which adsorbates are assumed to crowd each other.", "rev-vdW-DF2": {"°C": [100, 150, 200, 250, 300, 350, 400], "Mo in a cycle": [0, 0, 0, 0, 19], "Mo from the precursor alone, with no sink for its carbon": [0, 0, 0], "the same if its residues can form solids": [0, 0, 0, 0, 0, 0], "Mo from the precursor alone, if its residues can form solids, and its carbon graphite, with no barrier": [59, 75], "atoms a nm² in a cycle with longer doses of Mo(PhEt)2": {"275 °C": {"times as long": [100], "Mo": [13, 120, 2000]}, "300 °C": {"times as long": [100], "Mo": [260, 1300]}, "325 °C": {"times as long": [100], "Mo": [25, 160, 1000]}, "350 °C": {"times as long": [100], "Mo": [19, 120, 460]}, "375 °C": {"times as long": [100], "Mo": [15, 90, 120]}}, "C left in broken ligands by its first dose": [16, 16, 16, 16, 16, 16, 16], "at_250_°C_where_the_cycles_give_no_growth": {"left_on_each_nm2": {"MoO(PhEt)*": 1.9, "Mo*": 0.35, "MoO3*": 0.094}}}, "r²SCAN+rVV10": {"outcomes": {"50 to 75 °C": "no growth of Mo, with solid MoO2 favoured", "175 to 275 °C": "no growth of Mo, with solid MoO2 favoured", "300 °C": "growth, with solid MoO2 favoured; the deposit rises steeply with a longer dose of Mo(PhEt)2, to several layers", "325 to 350 °C": "unlimited growth, with solid MoC favoured", "375 to 400 °C": "growth; the deposit rises steeply with a longer dose of Mo(PhEt)2, to several layers", "425 to 550 °C": "self-limited growth", "575 to 625 °C": "growth; the deposit rises steeply with a longer dose of Mo(PhEt)2, to several layers; the precursor by itself deposits more if its residues can form Mo2C", "650 °C": "growth; the deposit rises steeply with a longer dose of Mo(PhEt)2, to several layers; the precursor by itself deposits more if its residues can form MoC"}, "°C": [100, 150, 200, 250, 300, 350, 400], "Mo in a cycle": [0, 0, 0, 0, 34, 13], "Mo from the precursor alone, with no sink for its carbon": [0.0096, 0, 0], "the same if its residues can form solids": [0, 0, 0, 0, 0], "Mo from the precursor alone, if its residues can form solids, and its carbon graphite, with no barrier": [87], "atoms a nm² in a cycle with longer doses of Mo(PhEt)2": {"300 °C, where a longer dose's amounts are still changing": {"times as long": [100], "Mo": [400, 1500]}, "375 °C": {"times as long": [100], "Mo": [17, 110, 390]}, "400 °C": {"times as long": [100], "Mo": [13, 85, 98]}}, "C left in broken ligands by its first dose": [16, 16, 16, 16, 16, 16, 16], "at_275_°C_where_the_cycles_give_no_growth": {"left_on_each_nm2": {"MoO(PhEt)*": 1.9, "Mo*": 0.22}}}, "optB88-vdW": {"outcomes": {"50 to 250 °C": "no growth of Mo, with solid MoO2 favoured", "275 °C": "growth, with solid MoO2 favoured; the deposit rises steeply with a longer dose of Mo(PhEt)2, to several layers", "325 to 400 °C": "unlimited growth, with solid MoC favoured", "425 to 475 °C": "self-limited growth", "500 °C": "growth; the deposit rises steeply with a longer dose of Mo(PhEt)2, to several layers", "525 °C": "growth; the deposit rises steeply with a longer dose of Mo(PhEt)2, to several layers; the precursor by itself deposits more if its residues can form Mo2C", "550 to 575 °C": "unlimited growth, with solid Mo2C favoured; the precursor by itself deposits more if its residues can form Mo2C", "600 to 650 °C": "unlimited growth, with solid Mo2C favoured; the precursor by itself deposits more if its residues can form MoC"}, "°C": [100, 150, 200, 250, 300, 350, 400], "Mo in a cycle": [0, 0, 0, 0, 56, 33], "Mo from the precursor alone, with no sink for its carbon": [0, 0, 0, 0], "Mo from the precursor alone, if its residues can form solids, and its carbon graphite, with no barrier": [260], "atoms a nm² in a cycle with longer doses of Mo(PhEt)2": {"275 °C, where a longer dose's amounts are still changing": {"times as long": [100], "Mo": [320, 3700]}}, "C left in broken ligands by its first dose": [18, 16, 16, 16, 16, 16, 16], "at_250_°C_where_the_cycles_give_no_growth": {"left_on_each_nm2": {"O*": 23, "MoO(PhEt)*": 1.9, "Mo*": 0.47, "MoO3*": 0.16}}}, "RPBE": {"outcomes": {"50 to 300 °C": "no growth of Mo, with solid Mo4O11 favoured", "325 to 400 °C": "etching, with solid Mo4O11 favoured", "425 to 650 °C": "etching"}, "°C": [100, 150, 200, 250, 300, 350, 400], "Mo in a cycle": [0, 0, 0, 0, -0.1, -2.9, -6.4], "Mo from the precursor alone, with no sink for its carbon": [0, 0, 0, 0, 0.011, 0.014, 0.021], "Mo from the precursor alone, if its residues can form solids, and its carbon graphite, with no barrier": [0, 0, 0, 0, 0.011, 0.014, 0.021], "where_the_layer_swings_from_cycle_to_cycle_so_that_the_last_ones'_mean_is_given": "325 °C", "C left in broken ligands by its first dose": [0.0081, 0.014, 0.025, 0.042, 0.046, 0, 0], "at_300_°C_where_the_cycles_give_no_growth": {"left_on_each_nm2": {"O*": 11, "MoO3*": 3.3, "Mo*": 1.1, "MoO(PhEt)*": 0.3}}}}, "one_simulated_cycle": {"about": "Cycle 5 of rev-vdW-DF2's simulation at 375 °C, on each nm². Only the largest amounts are given.", "doses": [{"dose": "Mo(PhEt)2", "gases_given_off_less_taken_up": {"H2(g)": 34, "cyclo[C(CHCH2)CHCHCHCHCH](g)": 25, "Mo(PhEt)2(g)": -15, "PhEt(g)": 3.4, "CO(g)": 1.1, "CO2(g)": 0.019}, "left_after_its_purge": {"MoO2*": 2.9, "C2*": 2.9, "CCCHCHCC*": 1.6, "O*": 1.4, "MoO3*": 1.1, "Mo*": 0.84}}, {"dose": "O2", "gases_given_off_less_taken_up": {"O2(g)": -22, "CO2(g)": 15, "H2(g)": 1.6}, "left_after_its_purge": {"O*": 13, "MoO3*": 3.0, "MoO2*": 0.96, "Mo*": 0.84}}, {"dose": "H2", "gases_given_off_less_taken_up": {"H2(g)": -12, "H2O(g)": 12}, "left_after_its_purge": {"MoO2*": 3.2, "O*": 1.5, "MoO3*": 1.2, "Mo*": 0.84}}]}, "simulated_window_up_to_400_°C": {"rev-vdW-DF2": "400 °C", "r²SCAN+rVV10": "none", "optB88-vdW": "none", "RPBE": "none", "agreement": "The functionals disagree on whether there is one.", "rev-vdW-DF2, if every adsorbate crowds every other": "none", "what the precursor's own deposition leaves of each window if its carbon can also become graphite with no barrier": {"rev-vdW-DF2": "none"}, "caveat": "Within rev-vdW-DF2's window, a long dose of the precursor by itself favours solid C. It might go on decomposing on that solid, which the model can't show, so a real window may end far lower.", "solids_within_a_cycle": "At 375 °C rev-vdW-DF2 favours solid MoC after Mo(PhEt)2, by 0.30 eV an atom; and MoO2 after O2, by 1.53 eV an atom. The model keeps such atoms on top, for another dose to remove, so a real film may be less pure, or that solid."}}